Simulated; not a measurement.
{"formula": "Li2BaTiSe4", "space_group": "I-42m", "property": "spin–orbit splittings at the band edges", "method": {"name": "r²SCAN with spin–orbit coupling", "program": "dft", "known_error": "In our tests on 11 semiconductors with no atom heavier than tellurium, r²SCAN's split-off energies were typically 5% under the measured ones (in Carrier and Wei, arXiv:cond-mat/0403409), while its gaps are usually too narrow, and its spin splittings have had only one test against measurement (Sakano et al., arXiv:1205.3005)."}, "notes": ["The bands, and so the gap, were made self-consistent with spin–orbit coupling, with no atom moved.", "Coordinates of k are in the reciprocal axes of the conventional cell.", "The remaining notes are on the crystal's structure and ground state.", "The gap in r²SCAN+rVV10 is typically 20 to 30% too narrow, by our tests."], "structure": {"cell": {"a": 7.01, "c": 8.417}, "sites": [["Li", "4d", 0, 0.5, 0.25], ["Ba", "2a", 0, 0, 0], ["Ti", "2b", 0, 0, 0.5], ["Se", "8i", 0.1966, 0.1966, 0.3359]], "relaxed_in": "r²SCAN+rVV10", "starting_structure": "a calculated one from the Alexandria database"}, "values": {"r²SCAN_gap_without_the_coupling_eV": 1.88, "r²SCAN_gap_with_the_coupling_eV": 1.86, "valence_top_at": "near k = (0.02, 0.02, 1)", "conduction_bottom_at": "near k = (0.02, 0.02, 1)", "valence_spin_splitting_meV": 12, "valence_spin_splitting_coefficient_α_eV_Å": 0.23, "conduction_spin_splitting_meV": 2}, "ground_state": {"method": "r²SCAN+rVV10", "program": "dft", "energy_above_hull_meV_per_atom": 34, "magnetic_order": "none"}, "notes_on_the_results": {"notes": ["Without the coupling, neither edge is a threefold level that lies clear of the other bands, so no split-off energy is given.", "Spins at the valence edge: the band's two branches lie 12 meV apart. The edge lies 0.026 Å⁻¹ from the zone-boundary point k = (0, 0, 1), where time reversal makes them meet, and 2.5 meV higher than the band there. Near that point they part by 2αk, with a linear coefficient α of 0.23 eV Å across [0 0 1] and next to nothing along it. The spins turn the opposite way to k as k goes round the point, in Dresselhaus's pattern. Their component along any one axis makes up at most 50% of their squared length, with each direction of k weighted by its splitting squared. Rashba's pattern makes up 0% of the spins' squared length, with the same weights.", "Spins at the conduction edge: the band's two branches lie 1.5 meV apart. The edge lies 0.026 Å⁻¹ from the zone-boundary point k = (0, 0, 1), where time reversal makes them meet, and under 1 meV lower than the band there. At that point the level is fourfold, or nearly, so no one linear coefficient describes it."]}, "run_times": {"this_property": ["r²SCAN single point, 2 runs (8 atoms): 7 s (75 k-points) and 9 s (192 k-points) on 4 vCPUs (Intel Xeon).", "r²SCAN single point with band energies, 3 runs (8 atoms, 75 k-points): from 7 s (bands at 10 k-points) to 22 s (bands at 59 k-points) on 4 vCPUs (Intel Xeon), summing to 39 s.", "r²SCAN+SOC single point with band energies (8 atoms, 75 k-points, with a search for the band edges over many further k-points): 13 s on 16 vCPUs (AMD EPYC).", "Together these used 7.1 vCPU-minutes."]}}